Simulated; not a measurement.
{"formula": "RuB", "space_group": "I4_1md", "property": "optical response and colour of a metal", "method": {"name": "r²SCAN", "program": "dft", "known_error": "In our tests on 21 metals, its reflectance near 633 nm missed the measured one by 4 percentage points in the median, but by 19 to 28 in copper, TiN and AuAl₂, and in an earlier test by 38 in VN."}, "notes": ["The spectrum is that of independent particles, without local fields or spin–orbit coupling. The free electrons' damping isn't calculated, but taken as 0.1 eV. The transitions between bands are smeared by 0.1 eV, and their lifetimes, which would smooth peaks and dips, are left out.", "A reflectance is a flat surface's at normal incidence, and the colour is that of its mirror reflection in daylight. They and ε are means over polarisations. The film is free-standing and has that mean ε, and the sunlight is AM1.5G. The sphere is far smaller than the wavelength, and a value for a range is a mean over photon energy. The dip is the lowest clear local minimum from 390 to 750 nm, and its place is only rough.", "The lowest plasmon is taken as the first energy at which ε₁ rises through zero with an ε₂ under 2, or under 5 if that zero is sharp."], "structure": {"cell": {"a": 2.835, "c": 10.075}, "sites": [["Ru", "4a", 0, 0, 0], ["B", "4a", 0, 0, 0.418]], "relaxed_in": "r²SCAN", "starting_structure": "a calculated one from the Alexandria database"}, "values": {"unscreened_plasma_energy_of_free_electrons_eV": 4.73, "least_unscreened_plasma_energy_over_polarisations_eV": 3.74, "polarisation_of_plasmon_and_onset": "across c", "lowest_plasmon_eV": null, "interband_onset_eV": null, "reflectance_percent": {"450 nm": 51, "550 nm": 50, "633 nm": 47, "650 nm": 47}, "permittivity_at_633_nm": {"ε1": 14, "ε2": 18}, "dip_in_reflectance": {"wavelength_nm": 650, "reflectance_percent": 47}, "interband_ε2": {"0.5 eV": 26, "0.75 eV": 8.3, "1 eV": 5.2, "1.25 eV": 6.0, "1.5 eV": 21, "2 eV": 19, "3 eV": 17, "5 eV": 11}, "colour_CIELAB": {"L*": 76, "a*": -3, "b*": -1, "C*": 3}, "sunlight_absorbed_by_an_opaque_piece_percent": 48, "daylight_through_a_10_nm_film_percent": 19, "width_of_hyperbolic_range_eV": 0.0, "absorption_of_a_small_sphere_in_water_um2_per_um3": {"400 to 700 nm": 9.6, "700 to 1350 nm": 5.1}, "mean_interband_ε2_from_800_to_2500_nm": 11}, "ground_state": {"method": "r²SCAN", "program": "dft", "energy_above_hull_meV_per_atom": 80, "magnetic_order": "none"}, "notes_on_the_results": {"notes": ["The free electrons' plasma energy is 4.73 eV (5.2 across c and 3.7 along c). The plasmon is given for light polarised across c, where the crystal conducts best. That polarisation's ε₁ first rises through zero at 1.09 eV, but with an ε₂ of 6.4 that is too damped to count as a plasmon. That polarisation has no plasmon up to 24 eV. By axis, the lowest plasmons are: none under 8 eV (a zero at 1.09 eV is too damped) across c and 7.60 eV (a zero at 0.84 eV is too damped) along c.", "Up to 8 eV, the mean ε₂ of the transitions between bands has local peaks of 28 at 1.6 eV and 25 at 2.4 eV. For light polarised across c, the ε₂ of the transitions between bands is already over 1 at 0.3 eV, the lowest energy that is looked at, so no onset is given.", "At 633 nm, by axis, ε is 7.3 + 15i across c and 29 + 25i along c. Depending on the polarisation, it reflects 43% across c and 54% along c, a contrast of 11 points.", "Between 0.5 and 5 eV, a small sphere of it in water absorbs with its most prominent peak at 1.05 eV, where its cross-section for each volume is 12 μm² per μm³ and ε is −2.8 + 6.7i for the polarisation that absorbs most. By 5 eV that cross-section has risen further, to 41. The sphere's plasmon needs ε₁ near −3.5 and a small ε₂.", "From 6.70 eV to 7.60 eV, ε₁ is negative for one polarisation and positive for another, and that is the widest of several such stretches. But to count as hyperbolic it has to be larger in size than ε₂ in both, and no such range is 0.05 eV wide. Within that stretch it comes nearest at 7.26 eV, where ε is 1.7 + 9.4i across c and −1.3 + 7.1i along c.", "The remaining notes are on the crystal's structure and ground state.", "The crystal lies 80 meV per atom above another structure of this formula, one built by analogy with a form of OsB, in space group P-6m2."]}, "run_times": {"this_property": ["r²SCAN single point with independent-particle optics (4 atoms, 1,728 k-points, 45 bands, k·p interpolation between the k-points): 37 s on 4 vCPUs (AMD EPYC)."]}}